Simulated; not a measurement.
{"title": "Cl• breaking the last Si–Si back bond of (*Si)SiCl₃, on Si₀.₅Ge₀.₅(100)-(2×1), with one Cl on each dimer atom (after 2 Cl₂), at site 6", "sort": "a radical's attack on the last back bond", "process": "chemical etching, by neutral molecules or atoms in a vacuum, with no ions, light or solvent", "equation": "(*Si)SiCl₃ + Cl(g) → *Si• + SiCl₄(g)", "notation": "A star marks an atom that is bound to the rest of the solid, a dot a dangling bond, and (g) one molecule or atom in the gas.", "surface": "Si₀.₅Ge₀.₅(100)-(2×1), with one Cl on each dimer atom. The surface had already been through (*GeCl)(*Si)₂SiCl + Cl₂(g) → (*Si)₂SiCl₂ + *GeCl₂. Then came (*Si)₂SiCl₂ + Cl₂(g) → (*Si)SiCl₃ + *SiCl. Each earlier step gave the lowest such product that a search found, whatever its barrier.", "molecules": ["Cl, chlorine atom"], "series": [{"series": "A radical breaks one of a surface atom's bonds (the surface: Si₀.₅Ge₀.₅(100)-(2×1), with one Cl on each dimer atom; the site: 6; the bond: to *Si (a back bond); the atom's end groups: Cl₃; the atom's bonds to the solid: 1; the atom that the radical attacks: the reacting one; the earlier steps: 2 × Cl₂)", "what_changes": "the etchant", "here": "Cl"}, {"series": "A radical breaks one of a surface atom's bonds (the etchant: Cl; the atom's end groups: Cl₃; the atom's bonds to the solid: 1; the atom that the radical attacks: the reacting one; the earlier steps: 2 × Cl₂; the kind of bond: one to the solid)", "what_changes": "the surface and its site", "here": "Si₀.₅Ge₀.₅(100)-(2×1), with one Cl on each dimer atom; site 6; (*Si)SiCl₃; bond to *Si (a back bond)"}, {"series": "A radical breaks one of a surface atom's bonds (the etchant: Cl; the surface: Si₀.₅Ge₀.₅(100)-(2×1), with one Cl on each dimer atom; the site: 6; the atom's end groups at first: Cl; the atom that the radical attacks: the reacting one; the kind of bond: one to the solid; the earlier steps' gas: Cl₂)", "what_changes": "the number of earlier steps on that atom, and where an atom has unlike bonds the one that breaks", "here": "2, (*Si)SiCl₃, bond to *Si (a back bond)"}, {"series": "A radical breaks one of a surface atom's bonds (the etchant: X; the surface: Si₀.₅Ge₀.₅(100)-(2×1), with one X on each dimer atom; the site: atom 55, (*Si)SiX₃; the bond: to *Si (a back bond); the atom's end groups: X₃; the atom's bonds to the solid: 1; the atom that the radical attacks: the reacting one; the earlier steps: 2 × X₂)", "what_changes": "the halogen X", "here": "Cl"}], "method": {"slab": "The slab was cut from the bulk crystal, with 7 atomic layers and an H-capped back. The lowest 2 layers and their H are held. For this record DFT relaxed all but the 32 held atoms of the slab's 84 (Ge₂₈Si₂₈H₁₆Cl₁₂), in a periodic cell of 11.07 by 11.07 Å at 90° (1.22 nm²) that is 27.5 Å high.", "dft": "Plane-wave PAW DFT, with a cutoff of 510 eV (around which the plane waves fade out), a 2×2 mesh of k-points shifted from Γ by 0.5 and 0.5 of a step, Gaussian smearing of 0.01 eV and a dipole correction. Each gas is one molecule in a box, at the same cutoff. Structures were converged on r²SCAN+rVV10's own forces, to 0.03 eV/Å unless a doubt says otherwise, by our optimiser, in which a learned potential only chooses the next point. Each energy is then a single point with a search for lower electronic states, magnetic ones included. The values in HSE06-D3(BJ), rev-vdW-DF2 and RPBE are such single points on r²SCAN+rVV10's structures, and not those methods' own minima or saddles. RPBE has no dispersion term, so can put a state that dispersion binds, as it does a large adsorbed molecule, far too high.", "search": "Paths were searched with the potential PET-MAD (PET-MAD-S 1.6, learned from r²SCAN without spin), with D3(BJ) added. From 1 choice of reacting atoms it relaxed 95 poses with the bonds half made, tried to climb from 1 of them to saddles, and drove the bonds from 10 other starts, and found 10 paths, repeats included. 3 of the lowest paths were then tried in DFT. The record gives one that runs downhill from the gas if there is one, and otherwise the lowest, preferring those without side reactions. Each saddle has a negative curvature in DFT, and was followed down on both sides. A lower path, or another reaction altogether, may exist. Any barrier between the gas and the path's start wasn't searched for in DFT. Beside those counts, a second search from 21 new starts, with another learned potential, offered DFT one further path. Paths that begin after some other reaction were refused. The lowest product was also sought by a second search, from new starts. In a further try DFT led the etchant to the bond along 5 open lines, which PET-MAD had helped to choose. On a line, one of the etchant's atoms was held near points 0.2 Å apart while the rest relaxed roughly, and was then let go. Saddles were sought freely from the humps of any line that ended as asked. Of 5 starts, 5 gave the step's new bonds with no other change, and none took the etchant to another atom or bond. That gave no sound path that is over 0.1 eV lower.", "clusters": "A value “on a cluster” is the slab's in HSE06-D3(BJ), plus the named method's less HSE06-D3(BJ)'s on H9Cl4Ge3Si2, which is cut from each structure around the reacting atoms, with H on its 9 cut bonds. A gas is its own cluster. Those runs are the DFT code's, all-electron and scalar-relativistic, with the functionals in x2c-TZVPPall with added diffuse functions, and with no counterpoise correction. CCSD(T) is on restricted Hartree–Fock orbitals, with a frozen core and frozen natural orbitals, in x2c-TZVPPall, and MP2 adds the step to x2c-QZVPPall with diffuse functions, without extrapolating. Whatever the cluster leaves out, such as most of a molecule's binding by dispersion, stays the hybrid's. As a test of the cut, the change from r²SCAN+rVV10 to HSE06-D3(BJ) in the barrier differs by 0.04 eV between cluster and slab, or 11% of that value.", "zero_point_terms": "They are harmonic, from the vibrations of 9 atoms at and around the reacting bonds, with all the others held.", "warnings": "The optimiser's points go through the program's interface for dynamics, which can warn of a trajectory's energy whenever the search jumps to an unrelated structure. A real change of electronic state at a given structure shows against its single point, and is then listed as a doubt."}, "known_errors": ["For five abstractions of H from silanes and germane by H or Br atoms in the gas, whose measured activation energies are 0.03 to 0.22 eV, r²SCAN+rVV10 and HSE06-D3(BJ) gave no barrier, and CCSD(T) on r²SCAN+rVV10's paths was 67% too low, so all missed our mark. The highest step of one atom's removal didn't predict the measured activation energies of eight whole etches of Si and SiO₂, and missed our mark. Three of those, all by halogens or their atoms, had a stage for which no path to a stable product was found, and the other five were off by 0.8 eV on average (about 80%).", "In a random 44 steps with a whole barrier, a harder search from another seed moved that by a mean 0.04 eV (3%), and lowered no highest saddle by over 0.05 eV, but in two it found only a barrier 0.3 or 0.5 eV (5 or 48%) higher. Of eight with a partial or stray path, it lowered one by 1.05 eV (75% of those barriers' mean). Of 11 with no barrier, it gave a saddle in one. ", "Energies are electronic ones, extrapolated to no smearing, with no zero-point, thermal or entropy terms and no spin–orbit coupling. They hold for this slab and coverage, and the slab's size wasn't varied for this case.", "A surface that earlier steps prepared may not be in its lowest form. ", "The earlier steps leave the group in a pit, where its neighbours' new atoms can press on it, and its leaving relieves that strain. ", "A radical's barrier depends on the side from which it comes, and even a harder search can miss the best side. "], "doubts": ["Semilocal DFT spreads an unpaired electron too widely, which usually lowers a radical's barriers, and can remove them.", "Spin–orbit coupling is left out. It lowers a free halogen atom more than a bound one, so energies from the gas are too low, slightly for Cl and most for I.", "The alloy is one random arrangement, with each layer half Ge and every dimer Si–Ge, whereas Ge gathers at a real face.", "Some of these results are doubtful; see the notes after them."], "reacting_bonds": {"mechanism_searched": "The radical binds to the reacting Si atom, and the bond parts. An attack on the bond's other atom is another step.", "site_and_mechanism": "directly", "bonds_to_form": ["Si55–Cl85"], "bonds_to_break": ["Si55–Si47"]}, "outcome": "One saddle was found on the path.", "values": [{"quantity": "barrier", "definition": "The energy of the saddle less that of the path's start.", "eV": {"r²SCAN+rVV10": 0.4, "CCSD(T) on a cluster": 0.72, "HSE06-D3(BJ)": 0.55, "rev-vdW-DF2": 0.3, "RPBE": 0.47, "ωB97M-V on a cluster": 0.66}, "agreement": "The slab's 3 methods with dispersion span 0.25 eV, or 63% of r²SCAN+rVV10's value.", "zero_point_term_to_add_eV": {"r²SCAN+rVV10": -0.01}}, {"quantity": "saddle's energy from the gas", "definition": "The energy of the saddle less that of the reactants apart. It's negative where the saddle lies below the gas's level.", "eV": {"r²SCAN+rVV10": 0.02, "CCSD(T) on a cluster": 0.46, "HSE06-D3(BJ)": 0.25, "rev-vdW-DF2": -0.2, "RPBE": 0.31, "ωB97M-V on a cluster": 0.38}, "agreement": "The slab's 3 methods with dispersion disagree on the sign, and span 0.45 eV.", "zero_point_term_to_add_eV": {"r²SCAN+rVV10": 0.0}}, {"quantity": "reverse barrier", "definition": "The energy of the saddle less that of the path's end.", "eV": {"r²SCAN+rVV10": 4.31, "CCSD(T) on a cluster": null, "HSE06-D3(BJ)": 4.37, "rev-vdW-DF2": 3.91, "RPBE": 5.51, "ωB97M-V on a cluster": null}, "agreement": "The slab's 3 methods with dispersion span 0.46 eV, or 11% of r²SCAN+rVV10's value.", "zero_point_term_to_add_eV": {"r²SCAN+rVV10": -0.03}}, {"quantity": "adsorption energy", "definition": "The energy of the path's start less that of the reactants apart. It's negative where the gas binds, before it reacts. Only places near the reacting sites were searched.", "eV": {"r²SCAN+rVV10": -0.38, "CCSD(T) on a cluster": -0.25, "HSE06-D3(BJ)": -0.3, "rev-vdW-DF2": -0.5, "RPBE": -0.17, "ωB97M-V on a cluster": -0.28}, "agreement": "The slab's 3 methods with dispersion agree on the sign, and span 0.20 eV, or 53% of r²SCAN+rVV10's value. RPBE, without dispersion, has the same sign as r²SCAN+rVV10.", "zero_point_term_to_add_eV": {"r²SCAN+rVV10": 0.01}}, {"quantity": "reaction energy", "definition": "The energy of the products apart less that of the reactants apart. It's negative where the step releases energy. The surface after was relaxed from this path's end, and may not be in its lowest form.", "eV": {"r²SCAN+rVV10": -3.96, "CCSD(T) on a cluster": null, "HSE06-D3(BJ)": -3.71, "rev-vdW-DF2": -3.8, "RPBE": -5.41, "ωB97M-V on a cluster": null}, "agreement": "The slab's 3 methods with dispersion agree on the sign, and span 0.25 eV, or 6% of r²SCAN+rVV10's value. RPBE, without dispersion, has the same sign as r²SCAN+rVV10.", "zero_point_term_to_add_eV": {"r²SCAN+rVV10": 0.02}}, {"quantity": "reaction energy before anything leaves", "definition": "The energy of the path's end less that of the reactants apart.", "eV": {"r²SCAN+rVV10": -4.29, "CCSD(T) on a cluster": null, "HSE06-D3(BJ)": -4.12, "rev-vdW-DF2": -4.1, "RPBE": -5.2, "ωB97M-V on a cluster": null}, "agreement": "The slab's 3 methods with dispersion agree on the sign, and span 0.19 eV, or 4% of r²SCAN+rVV10's value. RPBE, without dispersion, has the same sign as r²SCAN+rVV10.", "zero_point_term_to_add_eV": {"r²SCAN+rVV10": 0.03}}, {"quantity": "desorption energy of what leaves", "definition": "The energy of the products apart less that of the path's end. It includes the surface's relaxation afterwards, and no barrier to it was searched for.", "eV": {"r²SCAN+rVV10": 0.32, "CCSD(T) on a cluster": null, "HSE06-D3(BJ)": 0.41, "rev-vdW-DF2": 0.3, "RPBE": -0.21, "ωB97M-V on a cluster": null}, "agreement": "The slab's 3 methods with dispersion agree on the sign, and span 0.11 eV, or 34% of r²SCAN+rVV10's value. RPBE, without dispersion, has the opposite sign to r²SCAN+rVV10.", "zero_point_term_to_add_eV": {"r²SCAN+rVV10": -0.01}}], "rate_constants": {"about": "log₁₀ of rates in s⁻¹ over one saddle at one site, by harmonic transition-state theory. Each takes its method's energies, and r²SCAN+rVV10's quantum vibrations of the atoms that the zero-point terms cover, with those under 50 cm⁻¹ raised to that. The spread is that of the methods with dispersion. It isn't the whole error, since tunnelling, other paths, anharmonic motion and the other atoms' entropy are left out. None is given where a barrier is too low for the theory, or from a molecule that the method binds by under 3kT. They haven't been checked against measurements, and aren't rates of growth or etching.", "tables": [{"of": "From the gas over the saddle. It's for a free site and an ideal gas at 1 Torr, and holds while adsorbed molecules mostly desorb again. None is given where they would mostly fill the site.", "rates": [{"celsius": 25, "log10_per_second": {"r²SCAN+rVV10": 3.6, "CCSD(T) on a cluster": -3.8, "HSE06-D3(BJ)": -0.3, "rev-vdW-DF2": null, "RPBE": -1.2, "ωB97M-V on a cluster": -2.4}}, {"celsius": 250, "log10_per_second": {"r²SCAN+rVV10": 3.9, "CCSD(T) on a cluster": -0.4, "HSE06-D3(BJ)": 1.7, "rev-vdW-DF2": null, "RPBE": 1.1, "ωB97M-V on a cluster": 0.4}}, {"celsius": 600, "log10_per_second": {"r²SCAN+rVV10": 4.1, "CCSD(T) on a cluster": 1.5, "HSE06-D3(BJ)": 2.7, "rev-vdW-DF2": null, "RPBE": 2.4, "ωB97M-V on a cluster": 2.0}}]}, {"of": "From the path's start over the saddle. The molecule can desorb instead, so this doesn't rank gases by how readily they react.", "rates": [{"celsius": 25, "log10_per_second": {"r²SCAN+rVV10": 5.6, "CCSD(T) on a cluster": 0.3, "HSE06-D3(BJ)": 3.1, "rev-vdW-DF2": 7.2, "RPBE": 4.3, "ωB97M-V on a cluster": 1.2}, "spread_in_decades": 6.9}, {"celsius": 250, "log10_per_second": {"r²SCAN+rVV10": 8.4, "CCSD(T) on a cluster": 5.4, "HSE06-D3(BJ)": 7.0, "rev-vdW-DF2": 9.4, "RPBE": 7.7, "ωB97M-V on a cluster": 6.0}, "spread_in_decades": 4.0}, {"celsius": 600, "log10_per_second": {"r²SCAN+rVV10": 10.0, "CCSD(T) on a cluster": 8.2, "HSE06-D3(BJ)": 9.1, "rev-vdW-DF2": 10.6, "RPBE": null, "ωB97M-V on a cluster": 8.5}, "spread_in_decades": 2.4}]}, {"of": "Backwards from the path's end over the saddle. The molecule can desorb instead, so this doesn't rank gases by how readily they react.", "rates": [{"celsius": 25, "log10_per_second": {"r²SCAN+rVV10": -60.6, "HSE06-D3(BJ)": -61.7, "rev-vdW-DF2": -53.8, "RPBE": null}, "spread_in_decades": 7.9}, {"celsius": 250, "log10_per_second": {"r²SCAN+rVV10": -29.4, "HSE06-D3(BJ)": -30.0, "rev-vdW-DF2": -25.5, "RPBE": null}, "spread_in_decades": 4.5}, {"celsius": 600, "log10_per_second": {"r²SCAN+rVV10": -12.8, "HSE06-D3(BJ)": -13.2, "rev-vdW-DF2": -10.5, "RPBE": null}, "spread_in_decades": 2.7}]}]}, "notes": ["A separate search over sites and conformers found no product of this equation alone that lies more than 0.05 eV below this path's.", "In the potential, 1 of the 10 paths that were found reached the product with no saddle.", "CCSD(T) on a cluster gave no energy for the path's end and the surface after the step. A closed shell or a doublet on the cluster can't stand for the slab's spin.", "ωB97M-V on a cluster gave no energy for the path's end and the surface after the step. A closed shell or a doublet on the cluster can't stand for the slab's spin."], "states": {"about": "All of these are r²SCAN+rVV10's, unless a key names another method. An atom's number is its place in the cell, and a bonded neighbour is any atom within about 1.3 times the sum of the covalent radii, which at a saddle can be a mere contact. Energies count from the surface before the step, with any arriving gas far away. An imaginary wavenumber is from DFT's curvature along a direction that the optimiser's model gave, so its size is a lower limit. Bader's charges are left out where their basins were doubtful, and on a slab with covalent bonds between like atoms, where their signs can mislead. Löwdin's are on another scale, and are too positive by the electrons that their orbitals miss, as their mean shows. Atoms' moments are Hirshfeld's. A slab's gap and edges are those of the whole thin slab at its k-points, surface states and underside included, so they aren't the material's own. Those points omit Γ, so they can overstate even the slab's gap, and serve only to compare states. Where a molecule has no bound empty level, its LUMO is a state of its box. The dipole is the whole cell's, and is positive where its positive end is on top.", "in_order": [{"state": "the surface before the step", "is": "a minimum", "lengths_Å": {"Si55–Si47": 2.46}, "bonded_neighbours_Å": {"Si47": "Ge50 2.42, Ge38 2.47, Ge39 2.49, Si55 2.46", "Si55": "Cl83 2.05, Cl81 2.06, Cl79 2.06, Si47 2.46"}, "loewdin_charges_e": {"Si47": 0.1, "Si55": 0.88, "mean of all atoms": 0.04}, "gap_eV": {"r²SCAN+rVV10": 1.64, "HSE06-D3(BJ)": 2.06}, "band_edges_from_the_vacuum_eV": {"r²SCAN+rVV10": {"highest_filled": -6.36, "lowest_empty": -4.72}, "HSE06-D3(BJ)": {"highest_filled": -6.65, "lowest_empty": -4.59}}, "dipole_e_Å": -0.93}, {"state": "the arriving gas", "is": "an atom of Cl", "bonded_neighbours_Å": {"Cl85": "none"}, "loewdin_charges_e": {"Cl85": 0.01, "mean of all atoms": 0.01}, "moments_muB": {"molecule": 1.0, "Cl85": 1.0}}, {"state": "the path's start", "is": "a minimum", "energy_eV": -0.38, "lengths_Å": {"Si55–Cl85": 4.28, "Si55–Si47": 2.46}, "bonded_neighbours_Å": {"Si47": "Ge50 2.41, Ge38 2.46, Ge39 2.48, Si55 2.46", "Si55": "Cl83 2.05, Cl81 2.05, Cl79 2.06, Si47 2.46", "Cl85": "none"}, "loewdin_charges_e": {"Si47": 0.11, "Si55": 0.88, "Cl85": -0.2, "mean of all atoms": 0.04}, "moments_muB": {"cell": 1.0, "Cl85": 0.72, "Cl74": 0.15}, "gap_eV": {"r²SCAN+rVV10": 0.61, "HSE06-D3(BJ)": 1.16}, "dipole_e_Å": -1.25}, {"state": "the saddle", "is": "a saddle", "energy_eV": 0.02, "lengths_Å": {"Si55–Cl85": 2.87, "Si55–Si47": 2.54}, "angles_deg": {"Si47–Si55–Cl85": 136}, "imaginary_wavenumber_per_cm": 233, "bonded_neighbours_Å": {"Si47": "Ge50 2.44, Ge38 2.46, Ge39 2.50, Si55 2.54", "Si55": "Cl83 2.03, Cl81 2.07, Cl79 2.08, Si47 2.54", "Cl85": "none"}, "loewdin_charges_e": {"Si47": 0.1, "Si55": 0.93, "Cl85": -0.28, "mean of all atoms": 0.04}, "moments_muB": {"cell": 1.0, "Cl85": 0.51, "Cl74": 0.13}, "gap_eV": {"r²SCAN+rVV10": 0.11, "HSE06-D3(BJ)": 0.33}, "dipole_e_Å": -1.26}, {"state": "the path's end", "is": "a minimum", "energy_eV": -4.29, "lengths_Å": {"Si55–Cl85": 2.02, "Si55–Si47": 6.47}, "bonded_neighbours_Å": {"Si47": "Ge38 2.36, Ge50 2.38, Ge39 2.38", "Si55": "Cl81 2.02, Cl85 2.02, Cl83 2.02, Cl79 2.03", "Cl85": "Si55 2.02"}, "loewdin_charges_e": {"Si47": 0.11, "Si55": 1.17, "Cl85": -0.2, "mean of all atoms": 0.04}, "moments_muB": {"cell": -1.0, "Si47": -0.52}, "gap_eV": {"r²SCAN+rVV10": 1.04, "HSE06-D3(BJ)": 1.35}, "dipole_e_Å": -0.93}, {"state": "the surface after the step", "is": "a minimum", "bonded_neighbours_Å": {"Si47": "Ge38 2.36, Ge50 2.38, Ge39 2.38"}, "loewdin_charges_e": {"Si47": 0.11, "mean of all atoms": 0.04}, "moments_muB": {"cell": -1.0, "Si47": -0.52}, "gap_eV": {"r²SCAN+rVV10": 1.03, "HSE06-D3(BJ)": 1.34}, "band_edges_from_the_vacuum_eV": {"r²SCAN+rVV10": {"highest_filled": -5.97, "lowest_empty": -4.94}, "HSE06-D3(BJ)": {"highest_filled": -6.2, "lowest_empty": -4.87}}, "dipole_e_Å": -0.93}, {"state": "the leaving gas", "is": "a molecule of SiCl₄", "lengths_Å": {"Si55–Cl85": 2.02}, "bonded_neighbours_Å": {"Si55": "Cl79 2.02, Cl85 2.02, Cl83 2.02, Cl81 2.02", "Cl85": "Si55 2.02"}, "loewdin_charges_e": {"Si55": 1.19, "Cl85": -0.2, "mean of all atoms": 0.08}, "homo_lumo_gap_eV": {"r²SCAN+rVV10": 7.08, "HSE06-D3(BJ)": 7.89}}]}, "structures": {"about": "Positions in Å of the reacting groups and the atoms that hold them, with the vacuum along +z. The minima and saddles are r²SCAN+rVV10's. The slab is periodic in its plane, so two bonded atoms may be printed a cell apart.", "the path's start": "Ge38 11.03 8.39 12.60; Ge39 8.41 10.99 12.78; Si47 9.72 9.55 14.33; Ge50 8.73 7.49 15.10; Si55 10.10 10.13 16.68; Cl79 8.09 10.56 16.83; Cl81 10.63 8.37 17.60; Cl83 10.88 11.52 17.97; Cl85 7.42 8.32 19.48", "the saddle": "Ge38 11.02 8.39 12.61; Ge39 8.41 10.97 12.79; Si47 9.73 9.54 14.36; Ge50 8.74 7.45 15.11; Si55 9.96 9.99 16.85; Cl79 8.02 10.67 16.55; Cl81 10.92 8.24 17.38; Cl83 10.81 11.43 18.00; Cl85 8.58 9.21 19.24", "the path's end": "Ge38 11.06 8.33 12.40; Ge39 8.35 11.02 12.59; Si47 9.73 9.58 13.89; Ge50 8.83 7.76 15.13; Si55 11.49 10.24 20.09; Cl79 10.37 11.26 18.74; Cl81 11.29 8.25 19.76; Cl83 13.43 10.78 19.91; Cl85 10.83 10.68 21.95"}, "notes_on_the_results": {"doubts": ["The layer is crowded, with a Cl of the reacting atom 3.10 Å from another atom's, and the energies include that strain or its relief."]}, "run_times": ["search for the lowest product with the learned potential PET-MAD and D3(BJ), 3 runs (82 to 85 atoms): 195 to 305 s each on 16 vCPUs (AMD EPYC).", "r²SCAN+rVV10 relaxation, with the learned potential PET-MAD choosing the steps, 18 runs (80 to 85 atoms): 36 to 2,105 s each on 16 vCPUs (AMD EPYC, Intel Xeon).", "r²SCAN+rVV10 single point, with a search for lower electronic states, 21 runs (80 to 85 atoms): 76 to 603 s each on 16 vCPUs (AMD EPYC, AMD EPYC 9755, Intel Xeon).", "r²SCAN+rVV10 relaxation of a molecule in the DFT code, with the learned potential PET-MAD choosing the steps, 4 runs (1 to 5 atoms): 10 to 75 s each on 8 vCPUs (AMD EPYC).", "r²SCAN+rVV10 single point of a molecule in the DFT code, with a search for lower electronic states, 4 runs (1 to 5 atoms): 13 to 127 s each on 8 vCPUs (AMD EPYC).", "relaxations with the learned potential PET-MAD and D3(BJ) (84 atoms): 190 s on 8 vCPUs (Intel Xeon).", "search for the step's paths with the learned potential PET-MAD and D3(BJ) (85 atoms): 514 s on 16 vCPUs (AMD EPYC).", "starts for a second search with the learned potential PET-MAD and D3(BJ) (85 atoms): 124 s on 8 vCPUs (Intel Xeon).", "searches for saddles and their ends with a learned potential, and not DFT (85 atoms): 44 s on one shared H100.", "single points on a second search's paths with the learned potential PET-MAD and D3(BJ) (85 atoms): 53 s on 4 vCPUs (AMD EPYC).", "r²SCAN+rVV10 search for saddles and their ends in the DFT code, with the learned potential PET-MAD choosing the steps (85 atoms): 5,433 s on 16 vCPUs (Intel Xeon).", "first guesses at the step's saddles with the learned potential PET-MAD and D3(BJ) (85 atoms): 160 s on 16 vCPUs (AMD EPYC).", "relaxations with a learned potential, and not DFT (80 atoms): 8 s on one shared H100.", "checks of the proposed structures with the learned potential PET-MAD and D3(BJ) (85 atoms): 48 s on 8 vCPUs (AMD EPYC).", "rev-vdW-DF2 single point of a molecule in the DFT code, with a search for lower electronic states, 2 runs (1 to 5 atoms): 12 to 102 s each on 8 vCPUs (AMD EPYC).", "RPBE single point of a molecule in the DFT code, with a search for lower electronic states, 2 runs (1 to 5 atoms): 7 to 35 s each on 8 vCPUs (AMD EPYC).", "HSE06-D3(BJ) single point of a molecule in the DFT code, with a search for lower electronic states, 2 runs (1 to 5 atoms): 13 to 33 s each on 8 vCPUs (AMD EPYC).", "rev-vdW-DF2 single point, with a search for lower electronic states (84 atoms): 121 s on 16 vCPUs (AMD EPYC 9755).", "RPBE single point, with a search for lower electronic states (84 atoms): 112 s on 16 vCPUs (Intel Xeon).", "HSE06-D3(BJ) single point, with a search for lower electronic states (84 atoms): 19 s on one H100.", "rev-vdW-DF2 single points on 4 structures in the DFT code, with a search for lower electronic states (85 atoms): 625 s on 16 vCPUs (Intel Xeon 6975P-C).", "RPBE single points on 4 structures in the DFT code, with a search for lower electronic states (85 atoms): 402 s on 16 vCPUs (Intel Xeon).", "HSE06-D3(BJ) single points on 4 structures in the DFT code, with a search for lower electronic states (85 atoms): 80 s on one H100.", "r²SCAN+rVV10 force constants by finite differences in the DFT code, 5 runs (80 to 85 atoms): 660 to 2,605 s each on 16 vCPUs (AMD EPYC, AMD EPYC 9755, Intel Xeon).", "r²SCAN+rVV10 force constants by finite differences in the DFT code, 2 runs (1 to 5 atoms): 55 to 80 s each on 8 vCPUs (AMD EPYC).", "search for open lines to the bond with the learned potential PET-MAD and D3(BJ) (85 atoms): 1,209 s on 16 vCPUs (AMD EPYC).", "r²SCAN+rVV10 search for a direct attack in the DFT code, with the learned potential PET-MAD choosing the steps, 5 runs (85 atoms): 3,164 to 5,388 s each on 16 vCPUs (AMD EPYC, Intel Xeon).", "single points of a molecule or a capped cluster in HSE06-D3(BJ), ωB97M-V, r²SCAN+rVV10, in a triple-zeta basis, in the DFT code, 5 runs (1 to 18 atoms): 4 to 197 s each on 8 vCPUs (AMD EPYC, Intel Xeon).", "CCSD(T) of a molecule or a capped cluster in a triple-zeta basis, with MP2 in a quadruple-zeta one, in the DFT code, 3 runs (17 to 18 atoms): 55 to 2,790 s each on 32 vCPUs (AMD EPYC, Intel Xeon).", "CCSD(T) of a molecule or a capped cluster in a triple-zeta basis, with MP2 in a quadruple-zeta one, in the DFT code, 2 runs (1 to 5 atoms): 3 to 25 s each on 8 vCPUs (AMD EPYC, Intel Xeon)."]}